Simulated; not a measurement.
{"formula": "GdPd2Ge2", "space_group": "I4/mmm", "property": "relaxed structure and formation energy", "method": {"name": "r²SCAN", "program": "dft", "known_error": "On alloys and other crystals with few anions or none in our tests, it missed measured formation enthalpies by 0.05 eV per atom and volumes by 1.5% on average. Its competing phases and elements may have used one too. Put on one zero, their energies agreed within 0.13 meV per atom in nine of ten, but about one magnetic run in fifty ended in another state."}, "notes": ["A learned potential took the relaxation's first steps, and DFT finished it. No distortion of lower symmetry was looked for, except any that an order of spins or orbitals brings, so the crystal may be unstable against one.", "The hull is built from a list of measured and predicted phases of these elements, in the same method. Most of those were relaxed by a learned potential and then loosely by DFT, which in a few left the potential's cell as it was.", "In our tests the cohesive energies of 22 transition metals missed by 0.4 eV per atom on average, and a compound carries its elements' errors in proportion.", "The states at the Fermi level are averaged over about 0.1 eV.", "Our list of phases has no other structure of this formula, so none was compared.", "r²SCAN can choose the wrong magnetic order in a metal."], "values": {"formation_energy_eV_per_atom": -0.823, "energy_above_hull_meV_per_atom": 0, "cohesive_energy_eV_per_atom": 4.82, "band_gap_eV": 0.0, "states_at_fermi_level_per_eV_per_atom": 0.47, "unenhanced_sommerfeld_coefficient_mJ_per_K2_per_mol_of_atoms": 1.12, "density_g_per_cm3": 9.31, "volume_Å3_per_atom": 18.38, "magnetic_order": "antiferromagnetic", "kind_of_order_is_decided_in_this_method": true, "net_moment_μB_per_formula_unit": 0.0, "dimensions_of_bonding": 3, "is_polar": false, "nearest_neighbours_Å": {"Ge–Ge": 2.43, "Pd–Ge": 2.5, "Gd–Ge": 3.25}, "neighbours": {"Gd": "8 Ge at 3.25 Å and 8 Pd at 3.31 Å [2 more Ge at 3.85 Å]", "Pd": "4 Ge at 2.50 Å, 4 Pd at 3.01 Å and 4 Gd at 3.31 Å", "Ge": "1 Ge at 2.43 Å, 4 Pd at 2.50 Å and 4 Gd at 3.25 Å [1 more Gd at 3.85 Å]"}, "lowest_mixture_of_other_formulas": [{"formula": "GdPd3Ge2", "space_group": "C2/m", "share_of_atoms": 0.6, "formation_energy_eV_per_atom": -0.794, "structure_is_by_analogy": true}, {"formula": "GdPdGe2", "space_group": "Immm", "share_of_atoms": 0.4, "formation_energy_eV_per_atom": -0.784, "structure_is_by_analogy": true}], "energy_above_that_mixture_meV_per_atom": -33}, "structure": {"cell": {"a": 4.258, "c": 10.14}, "sites": [["Gd", "2a", 0, 0, 0], ["Pd", "4d", 0, 0.5, 0.25], ["Ge", "4e", 0, 0, 0.3799]], "relaxed_in": "r²SCAN", "before_relaxation": {"source": "a calculated one from the Materials Project", "space_group": "I4/mmm", "cell": {"a": 4.254, "c": 10.16}, "sites": [["Gd", "2a", 0, 0, 0], ["Pd", "4d", 0, 0.5, 0.25], ["Ge", "4e", 0, 0, 0.3801]]}}, "measured": ["The measured magnetic order is antiferromagnetic, at 5 K, from the magnetisation curve, on a polycrystal (Mallik and Sampathkumaran, arXiv:cond-mat/9812365, 1998).", "The measured Néel temperature is 18 K (quoted by Mallik and Sampathkumaran, arXiv:cond-mat/9812365, 1998).", "A real order can be non-collinear, or repeat over a longer distance than any of the few arrangements that are calculated."], "notes_on_the_results": {"notes": ["The formation energy is relative to ferromagnetic hcp Gd, fcc Pd (ferromagnetic in r²SCAN, unlike the real metal; the moments lower it by about 10 meV per atom) and diamond Ge.", "The relaxed crystal is itself among the listed phases, one from the Materials Project, and the Materials Project or the COD lists a sample in its space group."]}, "run_times": {"relaxation_and_ground_state": ["r²SCAN single point, 6 runs (spin-polarised): from 10 s (5 atoms, 128 k-points) to 27 s (10 atoms, 256 k-points, light settings) on 4 vCPUs (AMD EPYC), summing to 1.9 min.", "r²SCAN single point, 2 runs (10 atoms, spin-polarised): 8 s (256 k-points, light settings) and 19 s (512 k-points) on 16 vCPUs (AMD EPYC).", "r²SCAN relaxation (5 atoms, 400 k-points, spin-polarised, 5 steps): 22 s on 4 vCPUs (AMD EPYC).", "r²SCAN relaxation (10 atoms, 512 k-points, spin-polarised, 4 steps): 30 s on 16 vCPUs (AMD EPYC).", "r²SCAN single point with band energies (10 atoms, 512 k-points, bands at 314 k-points, spin-polarised): 38 s on 16 vCPUs (AMD EPYC).", "Together these used 34 vCPU-minutes."]}}